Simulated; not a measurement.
{"formula": "Ca6Bi2AsP", "space_group": "P2_1/c", "property": "point defect", "of": {"defect": "Bi on As's site"}, "method": {"name": "r²SCAN+rVV10 supercell at one k-point, searched from several starting structures in PBEsol, corrected for its size, and set against HSE06's band edges", "program": "VASP 6.6.1, with our DFT code for the band edges and the permittivity, and pydefect 0.10.1 for the correction", "known_error": "This sort of defect wasn't checked systematically, but donors' levels deeper than 0.1 eV were 0.4 eV from measured ones on average, and anion vacancies' 0.6 eV, and localised holes were up to 0.8 eV too deep; formation energies were 0.5 eV off for Schottky and Frenkel pairs, nearly all in halides, and a like calculation of neutral oxygen vacancies was 0.8 eV off."}, "notes": ["Charges from +2 to −2 were calculated, in a supercell of 60 atoms whose images lie 10.9 Å apart. There, at one mean-value k-point, away from Γ, VASP relaxed 17 defect structures with PBEsol, and then, with r²SCAN+rVV10, the best at each charge that the defect held. A relaxation stops, often at its first step in the second functional, once it is predicted to gain under 4 meV more in the first or 8 meV in the second, and that gain is counted. One that runs out of steps may have up to 50 meV left. The size correction (after Kumagai and Oba) uses a static permittivity of 17 to 25 by axis.", "The remaining notes are on the crystal's structure and ground state.", "Without spin–orbit coupling, the gap in r²SCAN+rVV10 of a compound of Pb, Bi or Po can be far wider than the real one, as it is in PbTe and Bi₂Te₃.", "With spin–orbit coupling a gap in r²SCAN+rVV10 is usually too narrow, so it needn't be nearer the real one than the gap without."], "caution": "Some of these results are doubtful; see the notes after them.", "structure": {"cell": {"a": 7.514, "b": 7.875, "c": 13.065, "beta": 125.12}, "sites": [["Ca", "4e", 0.1447, 0.0444, 0.2525], ["Ca", "4e", 0.2504, 0.6944, 0.054], ["Ca", "4e", 0.3635, 0.1993, 0.0547], ["Bi", "4e", 0.2678, 0.0653, 0.7499], ["As", "2a", 0, 0, 0], ["P", "2d", 0.5, 0, 0.5]], "relaxed_in": "r²SCAN+rVV10", "starting_structure": "a calculated one from the Alexandria database"}, "values": {"host_band_gap_eV": 1.37, "stable_charges": [1, 0], "transition_levels": [{"charges": "+1/0", "above_valence_band_eV": 0.12, "below_conduction_band_eV": 1.25}], "formation_energy_with_fermi_level_at_valence_band_top_eV": {"+2": 0.73, "+1": 0.65, "0": 0.77, "-1": 2.44, "-2": 4.35}, "formation_energy_with_fermi_level_in_mid_gap_eV": 0.77, "growth_for_these_energies": {"favours_the_defect": "most", "chemical_potentials_from_elements_at_0_K_eV": {"Bi": -0.46, "As": -1.3}, "in_equilibrium_with": ["the phases into which the crystal would decompose, in its place", "solid Ca₃Bi₂ from our own calculations", "solid Ca₃BiAs from Alexandria"]}, "unpaired_electrons": {"+1": 1, "0": 0}}, "ground_state": {"method": "r²SCAN+rVV10", "program": "our DFT code", "energy_above_hull_meV_per_atom": 6, "magnetic_order": "none"}, "notes_on_the_results": {"notes": ["Aligned by the mean electrostatic potential, HSE06's valence-band top lies 0.14 eV below r²SCAN+rVV10's, and its conduction-band bottom 0.06 eV below r²SCAN+rVV10's, whose gap is 1.28 eV with the supercell's settings. These values leave out spin–orbit coupling, which narrows the ground state's gap by 0.28 eV. Unless it is said below, a deep level stays put while those edges move, so its depth changes by that edge's shift.", "At the level (+1/0) the hole is localised on a pair of Bi that were 4.44 Å apart. Its energy is taken from the orbital that it empties, in the distorted cell with that orbital filled, since r²SCAN would spread it out, and moves with the valence-band top from r²SCAN to HSE06. In our tests holes that spread this far over their neighbours came out 0.2 to 0.3 eV too deep in a cell of the usual size. No negative state was found to be stable in the gap (though the crossing (0/−1) lies only 0.30 eV inside the conduction band).", "At a charge of 0, it has 6 Ca at 3.04 Å, where As had 6 Ca at 2.84 to 2.88 Å. At a charge of +1 the defect has the localised hole. It is shared by two Bi, which close from 4.44 to 4.12 Å and hold 37% and 21% of its orbital.", "At a charge of +2 it or the atoms near it can rearrange, but the best such structure that was found misses being stable by 0.08 eV where it comes nearest: it has 6 Ca at 3.07 to 3.13 Å and 1 Bi at 3.57 Å, where As had 6 Ca at 2.84 to 2.88 Å, and 2 Bi atoms have moved 0.6 to 0.7 Å towards the defect's site.", "These energies put the crystal 6 meV per atom above its competing phases of other formulas, which is within the functional's error, so it is taken as level with them, which narrows the chemical potentials' range or fixes them.", "At a charge of +2 at least one starting structure didn't settle, or rearranged the whole cell, and is left out.", "These further numbers aren't settled. The distortion that traps the hole costs 0.32 eV, so that its light would peak at 0.92 eV.", "At a charge of −1 and −2, where it isn't stable, the last carriers may be the band's own, which only so small a cell holds near the defect. At a charge of +1 the hole is no deeper than so loose a carrier can come out too deep, so it may not be localised at all. An electron that might trap itself beside it wasn't sought. Only the nearest neighbours are listed, so longer bonds may be left out."]}, "run_times": {"this_property": ["Our DFT code, r²SCAN single point (20 atoms, 18 k-points): 19 s on 4 vCPUs (AMD EPYC).", "Our DFT code, r²SCAN single point (20 atoms, 72 k-points): 20 s on 16 vCPUs (AMD EPYC).", "Our DFT code, r²SCAN single point with band energies (20 atoms, 18 k-points, bands at 53 k-points): 23 s on 16 vCPUs (AMD EPYC).", "Our DFT code, r²SCAN single point with band energies (20 atoms, 18 k-points, bands at 5 k-points): 26 s on 4 vCPUs (AMD EPYC).", "Our DFT code, HSE06 single point (20 atoms, 24 k-points): 3.4 min on 32 vCPUs (Intel Xeon).", "Our DFT code, r²SCAN single point with band energies (20 atoms, 36 k-points, bands at 4 k-points): 7 s on 16 vCPUs (AMD EPYC).", "Our DFT code, r²SCAN DFPT Γ-point phonons, permittivity and Born charges with their ground state (20 atoms, 36 k-points, further k-points of its own for the field's response): 4.8 min on 16 vCPUs (Intel Xeon).", "pydefect, finite-size charge corrections, 21 runs: 1 to 4 s each on 4 vCPUs, summing to 42 s.", "Its runs, timed or not, include those on the perfect crystal, and any on an element, but not those behind its hull of competing phases."]}}